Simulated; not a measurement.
{"formula": "BiSiTe3", "space_group": "R-3", "property": "point defect", "of": {"defect": "N on Te's site"}, "method": {"name": "r²SCAN+rVV10 supercell at one k-point, searched from several starting structures in PBEsol, corrected for its size, and set against HSE06's band edges", "program": "VASP 6.6.1, with our DFT code for the band edges and the permittivity, and pydefect 0.10.1 for the correction", "known_error": "Twenty-four acceptors' levels were 0.26 eV from measured ones on average, and mostly too deep; formation energies were 0.5 eV off for Schottky and Frenkel pairs, nearly all in halides, and a like calculation of neutral oxygen vacancies was 0.8 eV off."}, "notes": ["Charges from +1 to −1 were calculated, in a supercell of 50 atoms whose images lie 11.1 Å apart. There, at one mean-value k-point, away from Γ, VASP relaxed ten defect structures with PBEsol, and then, with r²SCAN+rVV10, the best at each charge that the defect held. A relaxation stops, often at its first step in the second functional, once it is predicted to gain under 4 meV more in the first or 8 meV in the second, and that gain is counted. One that runs out of steps may have up to 50 meV left. The size correction (after Kumagai and Oba) uses a static permittivity of 10 to 33 by axis.", "N₂ is taken as no richer than at 1000 K and 1 bar, and all else is at 0 K.", "Only the nearest neighbours are listed, so longer bonds may be left out.", "The remaining notes are on the crystal's structure and ground state.", "The ground state's two gaps alone don't show whether spin–orbit coupling has inverted the bands.", "Without spin–orbit coupling, the gap in r²SCAN+rVV10 of a compound of Pb, Bi or Po can be far wider than the real one, as it is in PbTe and Bi₂Te₃.", "With spin–orbit coupling a gap in r²SCAN+rVV10 is usually too narrow, unless the bands are inverted, so it needn't be nearer the real one than the gap without."], "caution": "Some of these results are doubtful; see the notes after them.", "values": {"host_band_gap_eV": 1.24, "stable_charges": [0, -1], "transition_levels": [{"charges": "0/-1", "above_valence_band_eV": 0.02, "below_conduction_band_eV": 1.22, "kind": "shallow acceptor"}], "formation_energy_with_fermi_level_at_valence_band_top_eV": {"0": 3.73, "-1": 3.75}, "formation_energy_with_fermi_level_in_mid_gap_eV": 3.13, "growth_for_these_energies": {"favours_the_defect": "most", "chemical_potentials_from_elements_at_0_K_eV": {"N": -2.02, "Te": 0.0}, "in_equilibrium_with": ["elemental Te", "solid Bi₂Te₃ from the Materials Project", "solid Si₃N₄ from the Materials Project"]}}, "structure": {"cell": {"a": 7.302, "c": 21.84}, "sites": [["Bi", "6c", 0, 0, 0.1671], ["Si", "6c", 0, 0, 0.4471], ["Te", "18f", 0.002, 0.3272, 0.591]], "relaxed_in": "r²SCAN+rVV10", "starting_structure": "a calculated one from the Open Quantum Materials Database"}, "ground_state": {"method": "r²SCAN+rVV10", "program": "our DFT code", "energy_above_hull_meV_per_atom": 0, "magnetic_order": "none"}, "notes_on_the_results": {"notes": ["Aligned by the mean electrostatic potential, HSE06's valence-band top lies 0.16 eV below r²SCAN+rVV10's, and its conduction-band bottom 0.06 eV above r²SCAN+rVV10's, whose gap is 1.02 eV with the supercell's settings. These values leave out spin–orbit coupling, which narrows the ground state's gap by 0.73 eV. Unless it is said below, a deep level stays put while those edges move, so its depth changes by that edge's shift.", "The level (0/−1) is shallow: no deeper state of its hole was found by a search that began in PBEsol, and a hydrogen-like model with a calculated band mass of 0.67 free-electron masses binds it by roughly 0.019 eV.", "At a charge of −1, it has 1 Si at 1.71 Å, where Te had 1 Si at 2.52 Å, and lies 1.1 Å off the site.", "With the Fermi level at the valence-band top, the formation energy is 5.59 eV at a charge of +1. By these runs that charge is never stable, and in a larger cell the defect may not keep it."]}, "run_times": {"this_property": ["Our DFT code, r²SCAN single point, 2 runs (10 atoms): 7 s (32 k-points) and 12 s (5×5×5 k-mesh) on 4 vCPUs (AMD EPYC).", "Our DFT code, r²SCAN single point with band energies, 3 runs (10 atoms): from 7 s (32 k-points, bands at 4 k-points) to 21 s (32 k-points, bands at 51 k-points) on 4 vCPUs (AMD EPYC), summing to 38 s.", "Our DFT code, HSE06 single point with band energies (10 atoms, 4×4×4 k-mesh, bands at 2 k-points): 1.7 min on 16 vCPUs (AMD EPYC).", "Our DFT code, r²SCAN DFPT Γ-point phonons, permittivity and Born charges with their ground state (10 atoms, 81 k-points, further k-points of its own for the field's response): 97 s on 16 vCPUs (AMD EPYC).", "pydefect, finite-size charge corrections, 9 runs: 2 to 3 s each on 4 vCPUs (AMD EPYC), summing to 19 s.", "Its runs, timed or not, include those on the perfect crystal, and any on an element, but not those behind its hull of competing phases."]}}